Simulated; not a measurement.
{"formula": "C12H16N2O5", "space_group": "P-1", "property": "orbital make-up of the electronic states", "method": {"name": "r²SCAN+rVV10, with Löwdin's projections of the states", "program": "our DFT code", "known_error": "In our tests on 61 crystals, our DFT code and VASP agreed within 0.05 eV on a centre and 1 point on a share nine times in ten, but another choice of orbitals often changes a share by 10 to 60% of itself, and typically moves a centre by 0.1 eV, or by 0.3 for an early metal's d and 0.7 for a metal's p."}, "notes": ["Our DFT code projects the states on free atoms' orbitals, made orthogonal by Löwdin's method, and our own script averages over energy, so counts and shares are approximate.", "A shell's centre is the mean energy of the middle 80% of its filled states, over all its element's atoms, and its marks are the means around their 10% and 90% points. Its count includes its share of the bonds, so a formally empty shell has one too.", "Energies are from the valence-band top, and states are counted down to −12 eV. A shell may have gaps between its marks, so its centre is a mean and needn't be a level. Weight in a distant band can pull a mark far out, and the centre too.", "The shares of the highest filled and the lowest empty state are means over any states that are degenerate with them. Those within 0.3 eV can differ, since a flatter band nearby can outweigh that state.", "The rest of the states lies in shells that aren't named, such as most elements' outer s, or in no orbital, as between the atoms.", "The remaining notes are on the crystal's structure and ground state.", "In a crystal of molecules, the gap in r²SCAN+rVV10 was typically 35 to 45% narrower than by G₀W₀ in our tests."], "caution": "Some of these results are doubtful; see the notes after them.", "values": {"filled_shells": {"C 2p": {"electrons_per_atom": 2.6, "centre_eV": -4.81, "lower_mark_eV": -8.8, "upper_mark_eV": -1.5}, "H 1s": {"electrons_per_atom": 0.6, "centre_eV": -5.37, "lower_mark_eV": -9.7, "upper_mark_eV": -2.5}, "O 2p": {"electrons_per_atom": 4.7, "centre_eV": -2.96, "lower_mark_eV": -7.1, "upper_mark_eV": -0.3}, "N 2p": {"electrons_per_atom": 3.6, "centre_eV": -5.94, "lower_mark_eV": -10.5, "upper_mark_eV": -0.7}}, "shares_within_0.3_eV_of_the_valence_band_top_percent": {"O 2p": 76, "C 2p": 13, "N 2p": 7, "H 1s": 1, "the rest": 3}, "shares_within_0.3_eV_of_the_conduction_band_bottom_percent": {"C 2p": 68, "N 2p": 19, "O 2p": 8, "H 1s": 1, "the rest": 4}, "shares_of_the_highest_filled_state_percent": {"O 2p": 86, "C 2p": 9, "H 1s": 1, "N 2p": 1, "the rest": 3}, "shares_of_the_lowest_empty_state_percent": {"C 2p": 67, "N 2p": 20, "O 2p": 6, "H 1s": 2, "the rest": 4}}, "structure": {"cell": {"a": 7.07, "b": 7.527, "c": 11.493, "alpha": 82.54, "beta": 77.62, "gamma": 88.75}, "sites": [["C", "2i", 0.0254, 0.286, 0.4835], ["C", "2i", 0.0831, 0.8275, 0.425], ["C", "2i", 0.1062, 0.7819, 0.0478], ["C", "2i", 0.1265, 0.6025, 0.1187], ["C", "2i", 0.1956, 0.0553, 0.6344], ["C", "2i", 0.2283, 0.2868, 0.4677], ["C", "2i", 0.2485, 0.8185, 0.9271], ["C", "2i", 0.3132, 0.1676, 0.546], ["C", "2i", 0.4131, 0.4169, 0.7567], ["C", "2i", 0.3926, 0.1253, 0.1711], ["C", "2i", 0.4584, 0.7928, 0.9379], ["C", "2i", 0.475, 0.557, 0.6502], ["H", "2i", 0.0466, 0.6276, 0.5761], ["H", "2i", 0.0425, 0.212, 0.9662], ["H", "2i", 0.0838, 0.0308, 0.2848], ["H", "2i", 0.1199, 0.884, 0.1049], ["H", "2i", 0.1885, 0.3498, 0.1074], ["H", "2i", 0.2145, 0.7327, 0.8642], ["H", "2i", 0.2393, 0.8352, 0.4067], ["H", "2i", 0.2294, 0.9569, 0.8893], ["H", "2i", 0.2554, 0.9599, 0.6953], ["H", "2i", 0.2606, 0.3869, 0.7655], ["H", "2i", 0.2477, 0.4718, 0.3205], ["H", "2i", 0.4332, 0.4664, 0.8385], ["H", "2i", 0.4677, 0.1616, 0.5372], ["H", "2i", 0.4846, 0.8534, 0.015], ["H", "2i", 0.4912, 0.651, 0.9576], ["H", "2i", 0.4981, 0.2945, 0.747], ["O", "2i", 0.0946, 0.5828, 0.2291], ["O", "2i", 0.1786, 0.4715, 0.0539], ["O", "2i", 0.2152, 0.1735, 0.1744], ["O", "2i", 0.363, 0.63, 0.5918], ["O", "2i", 0.442, 0.0149, 0.2485], ["N", "2i", -0.0024, 0.9406, 0.3519], ["N", "2i", 0.3296, 0.4044, 0.3755]], "relaxed_in": "r²SCAN+rVV10", "starting_structure": "a measured one from the Crystallography Open Database"}, "ground_state": {"method": "r²SCAN+rVV10", "program": "our DFT code", "energy_above_hull_meV_per_atom": 138, "magnetic_order": "none"}, "notes_on_the_results": {"notes": ["What a shell has below the lowest energy that is counted, as in the 2s bands of N, O and F, is left out, so its count can be short. That limit may run through a band here, so the marks and centres of N 2p may depend on it."]}, "run_times": {"this_property": ["Our DFT code, r²SCAN+rVV10 single point with density of states (70 atoms, 48 k-points, 320-point k-mesh for the density of states): 4.1 min on 16 vCPUs (Intel Xeon)."]}}